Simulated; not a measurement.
{"formula": "Co7NiP4", "space_group": "Pm", "property": "orbital make-up of the electronic states", "method": {"name": "r²SCAN, with Löwdin's projections of the states", "program": "our DFT code", "known_error": "In our tests on 61 crystals, our DFT code and VASP agreed within 0.05 eV on a centre and 1 point on a share nine times in ten, but another choice of orbitals often changes a share by 10 to 60% of itself, and typically moves a centre by 0.1 eV, or by 0.3 for an early metal's d and 0.7 for a metal's p."}, "notes": ["Our DFT code projects the states on free atoms' orbitals, made orthogonal by Löwdin's method, and our own script averages over energy, so counts and shares are approximate.", "A shell's centre is the mean energy of the middle 80% of its filled states, over all its element's atoms, and its marks are the means around their 10% and 90% points. Its count includes its share of the bonds, so a formally empty shell has one too.", "Energies are from the valence-band top, and states are counted down to −12 eV, or −17 for P 3p. A shell may have gaps between its marks, so its centre is a mean and needn't be a level. Weight in a distant band can pull a mark far out, and the centre too.", "The shares of the highest filled and the lowest empty state are means over any states that are degenerate with them. Those within 0.3 eV can differ, since a flatter band nearby can outweigh that state.", "The rest of the states lies in shells that aren't named, such as most elements' outer s, or in no orbital, as between the atoms. Most metals' empty p shells aren't projected on, so their neighbours' counts and shares take in part of that weight.", "The remaining notes are on the crystal's structure and ground state.", "r²SCAN puts the magnetic metals Cr, Fe and Co too low in energy beside many of their compounds, so one that has been made can seem unstable, most of all where that element is among its competing phases.", "r²SCAN's large moments can open a gap in a chalcogenide or pnictide of Fe, Co or Ni that is really a metal, as FeSe is, though a real gap may also be over twice as wide.", "r²SCAN can choose the wrong magnetic order, or give one to a crystal that really has none."], "structure": {"cell": {"a": 5.741, "b": 3.438, "c": 6.462, "beta": 89.64}, "sites": [["Co", "1a", 0, 0, 0], ["Co", "1a", 0.0895, 0, 0.5974], ["Co", "1a", 0.4726, 0, 0.8326], ["Co", "1a", 0.5927, 0, 0.2294], ["Co", "1b", 0.3165, 0.5, 0.0995], ["Co", "1b", 0.4143, 0.5, 0.4984], ["Co", "1b", 0.8048, 0.5, 0.7304], ["Ni", "1b", 0.92, 0.5, 0.3238], ["P", "1a", 0.2128, 0, 0.2894], ["P", "1a", 0.7093, 0, 0.5417], ["P", "1b", 0.1842, 0.5, 0.7882], ["P", "1b", 0.6957, 0.5, 0.0413]], "relaxed_in": "r²SCAN", "starting_structure": "a calculated one from the Materials Project"}, "values": {"filled_shells": {"Co 3d": {"electrons_per_atom": 7.9, "centre_eV": -2.36, "lower_mark_eV": -5.0, "upper_mark_eV": -0.8}, "Ni 3d": {"electrons_per_atom": 8.8, "centre_eV": -2.17, "lower_mark_eV": -4.3, "upper_mark_eV": -0.7}, "P 3p": {"electrons_per_atom": 3.7, "centre_eV": -5.87, "lower_mark_eV": -7.9, "upper_mark_eV": -3.0}}, "shares_within_0.3_eV_of_the_valence_band_top_percent": {"Co 3d": 73, "Ni 3d": 11, "P 3p": 10, "the rest": 6}, "shares_within_0.3_eV_of_the_conduction_band_bottom_percent": {"Co 3d": 83, "P 3p": 7, "Ni 3d": 6, "the rest": 5}, "shares_of_the_highest_filled_state_percent": {"Co 3d": 64, "P 3p": 17, "Ni 3d": 10, "the rest": 9}, "shares_of_the_lowest_empty_state_percent": {"Co 3d": 85, "Ni 3d": 8, "P 3p": 3, "the rest": 4}}, "ground_state": {"method": "r²SCAN", "program": "our DFT code", "energy_above_hull_meV_per_atom": 40, "magnetic_order": "antiferromagnetic"}, "notes_on_the_results": {"notes": ["The remaining notes are on the crystal's structure and ground state.", "Against the structure on which the magnetic orders were first compared, the lowest one's relaxation shifts atoms by up to 0.09 Å."]}, "run_times": {"this_property": ["Our DFT code, r²SCAN single point with density of states (24 atoms, 180 k-points, 720-point k-mesh for the density of states, spin-polarised): 4.3 min on 16 vCPUs (AMD EPYC)."]}}